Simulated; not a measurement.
{"formula": "BaRh4Sn6", "space_group": "I-42m", "property": "relaxed structure and formation energy", "method": {"name": "r²SCAN", "program": "dft", "known_error": "On alloys and other crystals with few anions or none in our tests, it missed measured formation enthalpies by 0.05 eV per atom and volumes by 1.5% on average. Its competing phases and elements may have used any of our builds. Put on one zero, their energies agreed within 0.13 meV per atom in nine of ten, but about one magnetic run in fifty ended in another state."}, "notes": ["A learned potential took the relaxation's first steps, and DFT finished it. No distortion of lower symmetry was looked for, except any that an order of spins or orbitals brings, so the crystal may be unstable against one.", "The values with spin–orbit coupling rest on a further run, with no atom moved. All the others leave it out.", "The hull is built from a list of measured and predicted phases of these elements, in the same method. Most of those were relaxed by a learned potential and then loosely by DFT, which in a few left the potential's cell as it was.", "In our tests the cohesive energies of 22 transition metals missed by 0.4 eV per atom on average, and a compound carries its elements' errors in proportion.", "The states at the Fermi level are averaged over about 0.1 eV.", "A label such as Sn1 counts that element's sites, in the structure's order.", "The formation energy is relative to bcc Ba, fcc Rh and grey Sn.", "Our list of phases has no other structure of this formula, so none was compared.", "r²SCAN puts grey tin, the reference for Sn, about 0.1 eV per atom too far below white tin, the metal (against the real difference in Mehl et al., arXiv:2010.07168). So a metal's formation energy can be about 0.1 eV too high for each Sn atom, as our fit to measured intermetallics also finds, with a wide scatter. That changes its energy above the hull only where elemental Sn is a competing phase."], "values": {"formation_energy_eV_per_atom": -0.567, "energy_above_hull_meV_per_atom": 0, "cohesive_energy_eV_per_atom": 4.51, "band_gap_eV": 0.0, "states_at_fermi_level_per_eV_per_atom": 0.29, "unenhanced_sommerfeld_coefficient_mJ_per_K2_per_mol_of_atoms": 0.68, "density_g_per_cm3": 8.63, "volume_Å3_per_atom": 22.06, "magnetic_order": "none", "formation_energy_with_spin_orbit_eV_per_atom": -0.564, "band_gap_with_spin_orbit_eV": 0.0, "states_at_fermi_level_with_spin_orbit_per_eV_per_atom": 0.29, "dimensions_of_bonding": 3, "is_polar": false, "nearest_neighbours_Å": {"Rh–Sn": 2.6, "Ba–Rh": 3.38}, "neighbours": {"Ba": "4 Rh at 3.38 Å and 12 Sn (4 at 3.43, 4 at 3.54 and 4 at 3.76 Å)", "Rh": "6 Sn at 2.60 to 2.75 Å, 2 Rh at 2.95 Å and 1 Ba at 3.38 Å", "Sn1": "4 Rh at 2.75 Å, 4 Sn at 3.23 Å and 2 Ba at 3.54 Å", "Sn2": "4 Rh (1 at 2.60, 2 at 2.70 and 1 at 2.72 Å), 3 Sn (2 at 3.23 and 1 at 3.53 Å) and 2 Ba at 3.43 and 3.76 Å"}, "lowest_mixture_of_other_formulas": [{"formula": "RhSn", "space_group": "Pnma", "share_of_atoms": 0.545, "formation_energy_eV_per_atom": -0.488, "structure_is_by_analogy": true}, {"formula": "BaRhSn3", "space_group": "I4mm", "share_of_atoms": 0.455, "formation_energy_eV_per_atom": -0.647, "structure_is_by_analogy": true}], "energy_above_that_mixture_meV_per_atom": -7}, "structure": {"cell": {"a": 7.083, "c": 9.674}, "sites": [["Ba", "2a", 0, 0, 0], ["Rh", "8i", 0.1728, 0.1728, 0.4152], ["Sn", "4c", 0, 0.5, 0], ["Sn", "8i", 0.1762, 0.1762, 0.6962]], "relaxed_in": "r²SCAN", "before_relaxation": {"source": "a calculated one from the Open Quantum Materials Database", "space_group": "I-42m", "cell": {"a": 7.135, "c": 9.756}, "sites": [["Ba", "2a", 0, 0, 0], ["Rh", "8i", 0.1722, 0.1722, 0.4157], ["Sn", "4c", 0, 0.5, 0], ["Sn", "8i", 0.1769, 0.1769, 0.6973]]}}, "notes_on_the_results": {"notes": ["The RhSn in the mixture lies 27 meV per atom below a measured form, which is in space group P2_13 (COD 1538742).", "The relaxed crystal is itself among the listed phases, one from OQMD.", "No lower state came from starting with parallel spins."]}, "run_times": {"relaxation_and_ground_state": ["The learned potential PET-MAD, first guess at the structure, which DFT may not use (11 atoms): 11 s on 4 vCPUs (AMD EPYC).", "r²SCAN single point, 5 runs (11 atoms): from 15 s (5×5×5 k-mesh, light settings) to 97 s (7×7×7 k-mesh) on 4 vCPUs, summing to 3.4 min.", "r²SCAN relaxation (11 atoms, 192 k-points, 5 steps): 51 s on 4 vCPUs (Intel Xeon Platinum 8488C).", "r²SCAN single point with band energies (11 atoms, 192 k-points, bands at 106 k-points): 54 s on 4 vCPUs (Intel Xeon 6975P-C).", "r²SCAN single point with density of states (11 atoms, 75 k-points, 600-point k-mesh for the density of states): 31 s on 4 vCPUs (Intel Xeon Platinum 8488C).", "r²SCAN+SOC single point with density of states (11 atoms, 75 k-points, 600-point k-mesh for the density of states): 46 s on 16 vCPUs (AMD EPYC).", "Together these used 35 vCPU-minutes."]}}